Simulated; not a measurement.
{"formula": "LiTaO3", "space_group": "R3c", "property": "relaxed structure and ground state", "method": {"name": "LDA", "program": "dft", "in_general": "The crystal is relaxed with density functional theory in a plane-wave PAW code, using LDA, the local density approximation, with spin. DFT starts from a learned potential's guess (PET-MAD or PET-OMat) where that lies near the starting structure, and from the starting structure too where the guess goes far. A few collinear magnetic orders are tried wherever a moment survives, and the relaxation keeps the starting symmetry unless such an order lowers it. All this is at 0 K, for perfectly ordered crystals, without zero-point energy, spin–orbit coupling, a Hubbard U or long-range dispersion forces.", "caveats": ["Its PAW files were made for PBE, and in tests two programs' LDA formation energies typically differed by 0.01 eV per atom, and by 0.02 in oxides."]}, "values": {"volume_Å3_per_atom": 10.15, "density_g_per_cm3": 7.72, "formation_energy_eV_per_atom": -3.022, "band_gap_eV": 3.82, "least_direct_gap_eV": 3.86, "magnetic_order": "none"}, "structure": {"cell": {"a": 5.073, "c": 13.66}, "sites": [["Li", "6a", 0, 0, 0], ["Ta", "6a", 0, 0, 0.2157], ["O", "18b", 0.0437, 0.3451, 0.2856]], "relaxed_in": "LDA", "starting_structure": "a measured one from the Crystallography Open Database", "before_relaxation": {"space_group": "R3c", "cell": {"a": 5.154, "c": 13.783}, "sites": [["Li", "6a", 0, 0, 0], ["Ta", "6a", 0, 0, 0.2201], ["O", "18b", 0.0495, 0.3434, 0.289]]}}, "measured": ["Measured at 293 K: a = 5.154 Å and c = 13.783 Å (Hsu et al., Acta Crystallographica B, 1997; COD 2101846). The relaxed volume is 4.0% smaller. In the measured cell, the relaxed fractional coordinates put every atom within 0.04 Å of its measured place."], "notes_on_the_results": {"notes": ["Relaxed LiTaO₃: space group R3c, 10 atoms in the primitive cell, 10.15 Å³ per atom, 7.72 g/cm³", "Neighbours: Li has 6 O (3 at 1.99 and 3 at 2.25 Å) [LiO₆ octahedron, uneven bonds, angles 74 to 110°]. Ta has 6 O (3 at 1.91 and 3 at 2.04 Å) [TaO₆ octahedron, angles 83 to 97°]. O has 2 Ta at 1.91 and 2.04 Å and 2 Li at 1.99 and 2.25 Å. The shortest Li–Ta distance is 2.95 Å, Li–Li 3.71 Å and Ta–Ta 3.71 Å.", "Formation energy: −3.022 eV per atom, from bcc Li (space group Im-3m), bcc Ta (space group Im-3m) and O₂ molecules.", "Magnetism: no moments survive from a start with parallel spins.", "Band gap (LDA): 3.82 eV, indirect, from a point near k = (0, 0.04, 0.46) to Γ. At their nearest, the two edges' k-points lie 0.22 Å⁻¹ apart. The least direct gap is 3.86 eV, at Γ. Here k is in the reciprocal axes of the conventional cell."]}, "run_times": {"this_calculation": ["LDA single point, 2 runs (10 atoms): 4 s (108 k-points, spin-polarised) and 6 s (432 k-points) on 4 vCPUs (AMD EPYC).", "LDA relaxation (10 atoms, 108 k-points, 6 steps): 5 s on 4 vCPUs (AMD EPYC).", "LDA single point with band energies, 3 runs (10 atoms, 108 k-points): from 3 s (bands at 10 k-points) to 6 s (bands at 66 k-points) on 4 vCPUs (AMD EPYC), summing to 13 s.", "Together these used 1.9 vCPU-minutes."]}}